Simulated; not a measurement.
{"material": "amorphous Zn₆₉In₂₄W₇ oxide", "nominal_atomic_percent": {"In": 10.62, "O": 55.75, "W": 3.1, "Zn": 30.53}, "how_its_cells_were_made": "The learned potential PET-MAD-S 1.6 cooled 6 melts of about 97 atoms (starting temperature 2800 to 3300 K) at 61 to 210 K/ps, with its pressure corrected to DFT's, to 45% of their starting temperature, and then to 300 K in a few ps. VASP, in r²SCAN+rVV10 without spin, then relaxed each glass's atoms and volume at 0 K. Springs kept the hot anions from pairing. So fast a quench leaves more disorder than a real glass has, and the composition may really crystallise or unmix.", "cell": "Number 2 of 6. One cell's values scatter about the glass's.", "atoms_in_the_cell": {"In": 10, "O": 53, "W": 3, "Zn": 29}, "structure": {"method": "A learned potential's quench, last relaxed in r²SCAN+rVV10 by our DFT code.", "cubic_cell_side_angstrom": 10.565, "positions_angstrom": {"In": [[0.54, 2.93, 1.07], [5.54, 10.25, 1.64], [2.07, 0.46, 6.37], [3.22, 8.06, 6.35], [3.73, 5.66, 4.19], [1.45, 3.05, 4.49], [1.13, 4.79, 8.88], [6.58, 3.2, 0.89], [9.17, 4.67, 6.39], [7.42, 10.03, 5.1]], "O": [[9.95, 6.49, 5.74], [8.8, 0.86, 4.48], [1.9, 3.54, 2.52], [9.54, 4.34, 0.79], [7.61, 6.73, 2.91], [0.98, 0.91, 4.44], [9.57, 8.34, 8.12], [4.13, 6.48, 2.3], [4.71, 3.98, 3.66], [6.07, 1.97, 5.03], [4.44, 6.41, 6.06], [1.52, 8.99, 10.02], [0.28, 0.98, 7.28], [10.0, 9.18, 4.8], [8.21, 10.56, 7.01], [6.9, 1.21, 1.53], [4.11, 1.25, 2.87], [10.07, 1.5, 2.26], [8.93, 9.74, 2.41], [5.77, 10.14, 3.85], [4.32, 6.69, 9.93], [2.03, 6.51, 7.83], [6.91, 6.85, 8.53], [7.36, 5.21, 5.46], [9.65, 5.25, 8.43], [7.54, 3.66, 2.79], [2.79, 3.69, 8.4], [1.44, 9.03, 6.67], [9.48, 0.19, 9.95], [5.56, 1.16, 7.48], [2.48, 7.44, 4.36], [2.13, 4.82, 5.35], [6.47, 8.43, 1.01], [3.91, 10.12, 5.59], [1.9, 1.45, 0.23], [3.0, 0.74, 8.27], [8.37, 2.99, 7.28], [9.42, 7.34, 0.3], [6.77, 5.29, 0.34], [4.68, 0.67, 10.25], [1.74, 5.7, 0.1], [6.46, 9.71, 8.96], [7.32, 2.47, 9.59], [0.23, 2.95, 9.5], [4.42, 3.58, 0.5], [3.73, 9.33, 1.49], [1.11, 9.51, 2.5], [5.45, 4.47, 7.66], [3.23, 2.02, 5.36], [4.16, 8.85, 8.16], [10.39, 6.06, 2.94], [7.18, 8.11, 5.84], [10.0, 3.31, 4.98]], "W": [[4.7, 0.03, 8.57], [10.4, 10.31, 3.48], [4.63, 1.01, 4.58]], "Zn": [[3.55, 5.45, 0.73], [3.28, 2.44, 9.77], [8.96, 3.46, 9.31], [6.26, 6.19, 6.74], [7.67, 8.54, 7.71], [0.64, 1.06, 9.21], [8.27, 6.95, 4.7], [2.63, 7.56, 9.48], [10.19, 8.87, 9.9], [3.73, 3.07, 2.24], [8.73, 5.16, 2.4], [5.77, 8.0, 9.79], [0.34, 7.28, 7.26], [8.66, 0.63, 1.07], [5.57, 5.29, 9.35], [8.37, 6.18, 9.71], [10.09, 9.73, 6.87], [8.85, 2.49, 3.49], [3.02, 8.24, 2.77], [0.23, 6.15, 1.11], [3.51, 4.85, 7.07], [5.99, 6.62, 1.78], [9.32, 1.68, 6.24], [6.48, 2.88, 7.71], [8.31, 8.08, 1.69], [6.44, 3.91, 4.39], [0.85, 6.31, 4.48], [2.2, 10.21, 0.79], [7.86, 0.62, 8.89]]}}, "density": {"method": "The volume that VASP's r²SCAN+rVV10 gave after the learned potential's quench.", "known_error": "It was 4% from the measured density (root mean square) in 45 oxide glasses and dense films.", "g_per_cm3": 6.26}, "thermal_conductivity": {"method": "Calculated by the harmonic theory of Allen and Feldman, in r²SCAN+rVV10 without spin, by our plane-wave PAW DFT code. That relaxed the cell's atoms again at its volume, to 0.003 eV/Å, and found its force constants by perturbation theory, at 500 eV and Γ. They were interpolated to 4×4×4 wavevectors, with the long-ranged forces of the Born charges. A mode's diffusivity sums its couplings to the others by the heat flux, and we gave that sum's delta function a Gaussian's standard deviation of 0.97 meV, which is four spacings of the lower half of the modes. The modes have Bose–Einstein statistics, and the structure is frozen at every temperature. Anharmonicity, the long free paths of sound waves, any electrons' heat and a film's interfaces are left out.", "known_error": "It usually reads low, and it failed its check on films. For about 55 bulk oxide glasses at room temperature, it gave a median 0.8 of the measured value, and 0.65 to 1.1 for eight in ten. About a quarter of those were measured as diffusivities, which we multiplied by our own heat capacities. For 19 oxide and nitride films the median was 0.8 too, but that range was 0.5 to 1.6, and it predicted the changes between one laboratory's films no better than assuming none. In–Zn and In–Ga–Zn oxides read 0.45 to 0.75, and no oxide of Hf or Zr could be checked. Other temperatures are nearly unchecked, and the cold values can be much lower still, as Si₃N₄'s was at 100 K.", "cautions": ["Some of these results are doubtful; see the notes after them."], "at_300_k_w_per_m_k": 0.756, "along_x_y_and_z_at_300_k_w_per_m_k": [0.773, 0.771, 0.725], "by_temperature_w_per_m_k": {"100 K": 0.462, "150 K": 0.582, "200 K": 0.663, "250 K": 0.718, "300 K": 0.756, "400 K": 0.803, "500 K": 0.828, "600 K": 0.843}, "notes_on_the_results": {"cautions": ["In this cell, the Bragg reflections are near or over our limit for a glass, so there may be some crystalline order."]}}, "dielectric_response": {"method": "Perturbation theory in r²SCAN+rVV10 by our DFT code, on a shifted 2×2×2 mesh, with the ions' part from the harmonic modes at Γ. One soft mode can dominate that part in a cell.", "known_error": "These weren't themselves checked against measurements. In 356 oxide cells both constants were a median 2% above those of a method in VASP, whose static constant erred by about 25% against measured oxides. That one was 1.6 to 1.8 times too high for five of nine films with much La or Zr, and only 0.4 to 0.6 of the four highest measured constants, those of Nb₂O₅, SrTa₂O₆, LaLuO₃ and a bismuth borate.", "electronic_dielectric_constant": 4.41, "static_dielectric_constant": 21.4, "mean_born_charges_e": {"In": 3.22, "O": -2.11, "W": 5.71, "Zn": 2.16}}, "notes_on_the_results": {"remarks": ["1 of the 6 melts showed Bragg peaks at first, and ended amorphous only when cooled again, faster."]}, "run_times": ["r²SCAN+rVV10 relaxation, perturbation theory with a field and Allen–Feldman sums in our DFT code (95 atoms): 609 s on 16 vCPUs (AMD EPYC)."]}